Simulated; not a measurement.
{"film": "amorphous In–Ga–Zn oxide (In:Ga:Zn = 4:1:1)", "defect": "two H in an oxygen vacancy", "method": "Plane-wave PAW DFT in VASP 6.6.1, with the potentials In_d, Ga_d_GW, Zn, O and H, at 450 eV, in a periodic amorphous cell of about 72 metal atoms, made self-consistent at the one k-point (¼, ¼, ¼). Each run begins with a rough one in PBEsol, which in a charged cell gives a BRMIX warning, as it starts from neutral atoms. Every run is a single point at a structure that r²SCAN relaxed in our DFT code, in a cell that a learned potential had quenched. A defect's structure is a minimum from a search about one site. It needn't be the lowest there, nor its charge the stable one. The cell has one defect for about 100 O, and a uniform background cancels any charge. Its O are matched to the perfect film's by the least movement, which also names any vacant site, and a distance from the defect is from the nearest of that site and its H. r²SCAN and LAK are meta-GGAs, and HSE06 is a screened hybrid. A shift is a core electron's binding energy, as XPS sees it, less its element's mean in the perfect cell. An initial-state shift has no hole, and is that of the depth of r²SCAN's 1s level, for the metals too. A shift with the hole comes from the cost in total energy of taking an electron from one atom's O 1s, In 3d, Ga 2p or Zn 2p shell and out of the cell, while the valence electrons relax, without spin, and the atoms and the other core electrons are held. That cost less the 1s level's depth is set against its mean over eight O, or two atoms of that metal, drawn at random from the perfect cell, and the difference is added to the initial-state shift. A defect's cell is aligned with the perfect one on the levels of the half of the atoms that lie furthest from the defect. The atoms described are any hydroxyl's O, the nearest metal to any H on metal and, where electrons are trapped, the nearby metal or pair of metals whose spheres gain most s electrons in r²SCAN. Beside an H, those must also match the metals that hold the electrons in our DFT code. If that leaves no O or no metal, the most changed one is added, which is that within 4 Å whose 1s level the defect moves most, up or down. In, Ga and Zn count as bonded to O within 2.65, 2.35 and 2.5 Å, and to H within 2.45, 2.2 and 2.25, and H to O within 1.3.", "film's_making": "The film is modelled by 7 cubic, periodic and stoichiometric cells of 174 atoms, with no surface and no hydrogen of their own. A learned potential cooled each from a melt, at 10 K/ps from 1,900 to 700 K, at no pressure. 1 more of this film's cells was dropped for beginning to crystallise. r²SCAN relaxed the cells to zero pressure, though a cube keeps a shear stress of about 1 GPa, and aged them: it put a vacancy (neutral, and +2) or a proton at each O, or a hydride beside each metal atom, relaxed, undid that and relaxed again, and kept any form that was over 0.04 eV lower with no O–O or metal–metal bond. A wider search can still find lower ones. A sputtered or ALD film isn't made so, and its structure may differ.", "known_errors": "An initial-state shift can have the wrong sign beside a defect: in our first 450 or so defects, r²SCAN's hole added 0.4 to 1.0 eV at a hydroxyl, and took 0.3 to 1.0 eV from a metal with trapped electrons, 0.2 ± 0.1 from a hydride's metal and 0.1 ± 0.2 from an O beside a vacancy. Beside a charged defect that was alone, with no free carriers, the shifts would be roughly 0.2 eV higher for each positive charge and lower for each negative one, which can be 100% of them, and that isn't added. The few drawn atoms leave the zero of the shifts with a hole unsure by about 0.04 eV, or 8% of a shift of 0.5 eV. In five defects' cells, a cutoff of 600 eV or four k-points moved r²SCAN's shifts by at most 0.01 eV, or 2% of their mean size. Between gases, such shifts were within about 5% of those of PySCF with all electrons, though each metal had only two or three gases. No larger cell was tried, and no second code has repeated a film.", "lab_check": "Against hydroxyls' measured O 1s shifts in eight crystalline hydroxides and oxyhydroxides, r²SCAN's were 14% (0.16 eV) off on average, mostly too small, which passes our bar of 25%. LAK's and HSE06's were 12% off. In amorphous InGaZnO₄, ZnGa₂O₄ and ZnAl₂O₄, seven separations of O 1s from a metal's line, less the same in that metal's own oxide, were 92% (0.23 eV) off in r²SCAN, which misses that bar, though the sources themselves scatter by 0.1 to 0.3 eV. The shifts of metal–metal bonds in GaSe and InSe had the right sign and were 33% too small, but are too few for a test. No shift at a vacancy or a hydride was checked.", "series": "XPS shifts: pairs of H in oxygen vacancies in amorphous In–Ga–Zn oxide (In:Ga:Zn = 4:1:1)", "cell": {"name": "cell 7, site 169", "atoms_with_no_defect": "In48 Ga12 Zn12 O102", "side_Å": 13.24, "film's_density_g/cm³": 6.37}, "charge": "0", "hydrogen_is": "two H on metals", "metals_about_the_vacant_site_in_the_perfect_film": "In4", "atoms_within_4_Å_of_the_defect_or_described_below,_by_their_numbers_in_this_cell,_xyz_in_Å": "the vacant site: 0.04 0.98 -0.30; H 173: 0.00 0.00 0.00; H 174: 0.14 2.21 -0.53; In 1: -1.62 2.10 -0.92; In 45: -0.85 0.41 1.61; In 33: 0.00 -0.74 -1.90; In 20: 2.25 1.73 -1.01; Ga 52: -0.17 3.88 1.10; O 94: 1.59 3.90 0.56; O 92: 0.65 -2.41 -0.75; O 167: -1.93 0.19 -1.87; O 82: -1.75 4.05 0.06; O 122: 0.68 -0.58 2.57; O 120: -1.98 -1.72 0.76; O 151: 1.57 0.43 -2.52; O 95: 2.47 1.30 1.00; O 149: -1.20 3.06 -2.85; O 154: -0.50 2.45 2.26; O 87: 2.13 3.45 -2.20; O 132: -2.68 1.11 0.62; Ga 50: -0.86 -3.03 0.11; In 34: 2.60 -0.68 1.68; In 24: 0.66 3.29 -3.67; Zn 69: 2.07 4.98 -1.02; O 131: 3.36 -1.09 -0.25; In 10: -3.56 -0.56 -0.48; In 47: 3.01 3.14 1.89; O 129: -3.48 2.49 -2.05; O 152: -2.42 0.08 3.11", "atoms": [{"line": "O 1s of atom 151", "is": "the most changed O within 4 Å", "neighbours_(and_how_many_O_each_metal_has)": "Zn at 2.03 Å (5 O), In at 2.05 Å (4 O), In at 2.11 Å (4 O)", "from_the_defect_Å": 2.75, "in_the_perfect_film": "Zn at 1.97 Å (5 O), In at 2.05 Å (5 O), In at 2.13 Å (6 O)", "moved_from_there_Å": 0.11, "initial-state_shift_in_r²SCAN_eV": 0.0, "of_which_the_change_from_the_perfect_film_eV": 0.36, "shift_with_the_hole_eV": {"r²SCAN": -0.08, "LAK": -0.06, "HSE06": -0.09}}, {"line": "In 3d of atom 45", "is": "the nearest metal to an H on metal", "neighbours": "O at 2.06, 2.18, 2.20, 2.20 and 2.55 Å; H at 1.87 Å; nearest metal In at 3.14 Å", "from_the_defect_Å": 1.87, "in_the_perfect_film": "O at 2.06, 2.17, 2.18, 2.21, 2.22 and 2.44 Å; nearest metal In at 3.06 Å", "moved_from_there_Å": 0.07, "initial-state_shift_in_r²SCAN_eV": 0.34, "of_which_the_change_from_the_perfect_film_eV": 0.14, "shift_with_the_hole_eV": {"r²SCAN": 0.19, "LAK": 0.18, "HSE06": 0.19}}, {"line": "In 3d of atom 1", "is": "the nearest metal to an H on metal", "neighbours": "O at 2.12, 2.16, 2.19, 2.20 and 2.21 Å; H at 1.80 Å; nearest metal In at 2.96 Å", "from_the_defect_Å": 1.8, "in_the_perfect_film": "O at 2.10, 2.13, 2.14, 2.16, 2.19 and 2.21 Å; nearest metal In at 2.97 Å", "moved_from_there_Å": 0.11, "initial-state_shift_in_r²SCAN_eV": -0.02, "of_which_the_change_from_the_perfect_film_eV": 0.12, "shift_with_the_hole_eV": {"r²SCAN": -0.12, "LAK": -0.15, "HSE06": -0.15}}], "other_atoms_within_4_Å": {"columns": "the atom (and its neighbours), its distance from the defect in Å, its initial-state shift in r²SCAN, and the change in that from the perfect film, in eV", "rows": ["In 33 (4 O and 1 H, was 5 O) 2.04 0.46 0.20", "In 20 (4 O and 1 H, was 6 O) 2.22 0.01 0.24", "Ga 52 (4 O) 2.35 -0.12 0.01", "O 94 (InGaZn, was In2GaZn) 2.48 -0.20 -0.19", "O 92 (In2Ga) 2.61 0.28 -0.07", "O 167 (In4) 2.64 0.10 0.16", "O 82 (In2Ga2) 2.70 0.36 -0.21", "O 122 (In3) 2.72 0.02 -0.11", "O 120 (In3Ga) 2.73 0.36 -0.14", "O 95 (In3) 2.78 -0.41 0.28", "O 149 (In4) 2.80 0.03 -0.14", "O 154 (In2Ga) 2.87 0.25 0.02", "O 87 (In2Zn) 2.88 -0.23 0.09", "O 132 (In4) 2.88 0.25 0.15", "Ga 50 (4 O) 3.16 -0.14 -0.02", "In 34 (5 O) 3.17 -0.31 0.12", "In 24 (5 O) 3.36 0.05 0.04", "Zn 69 (4 O) 3.41 -0.38 -0.07", "O 131 (In3) 3.54 -0.25 0.04", "In 10 (6 O) 3.63 0.35 0.11", "In 47 (5 O) 3.87 -0.16 -0.02", "O 129 (In4) 3.93 -0.12 -0.07", "O 152 (In4) 3.94 0.51 0.10"]}, "initial-state_shifts_in_r²SCAN_of_the_cell's_101_O": {"mean_change_from_the_perfect_film_of_the_15_within_4_Å_eV": 0.02, "greatest_eV": {"here": 0.93, "at_the_same_sites_in_the_perfect_film": 0.93}, "number_over_+0.8_eV": {"here": 2, "at_the_same_sites_in_the_perfect_film": 1}}, "mean_seconds_for_one_hole_on_16_vCPUs,_with_the_last_two_starting_from_r²SCAN's_orbitals": {"the start in PBEsol": 254, "r²SCAN": 433, "LAK": 581, "HSE06": 3258}, "run_times": ["r²SCAN ground state, with core levels and field gradients, in VASP, 2 runs (174 to 175 atoms): 529 to 726 s each on 16 vCPUs (Intel Xeon).", "single points with a core hole in r²SCAN, then LAK, then HSE06, in VASP, 3 runs (175 atoms): 4,204 to 5,130 s each on 16 vCPUs (AMD EPYC).", "LAK ground state, with core levels and field gradients, in VASP (175 atoms): 664 s on 16 vCPUs (Intel Xeon).", "HSE06 ground state, with core levels and field gradients, in VASP (175 atoms): 4,075 s on 16 vCPUs (AMD EPYC)."]}